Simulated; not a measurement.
{"formula": "V7Ir", "space_group": "I4/mmm", "property": "optical response and colour of a metal", "method": {"name": "r²SCAN", "program": "dft", "known_error": "In our tests on 21 metals, its reflectance near 633 nm missed the measured one by 4 percentage points in the median, but by 19 to 28 in copper, TiN and AuAl₂, and in an earlier test by 38 in VN."}, "notes": ["The spectrum is that of independent particles, without local fields or spin–orbit coupling. The free electrons' damping isn't calculated, but taken as 0.1 eV. The transitions between bands are smeared by 0.1 eV, and their lifetimes, which would smooth peaks and dips, are left out.", "A reflectance is a flat surface's at normal incidence, and the colour is that of its mirror reflection in daylight. They and ε are means over polarisations. The film is free-standing and has that mean ε, and the sunlight is AM1.5G. The sphere is far smaller than the wavelength, and a value for a range is a mean over photon energy. The dip is the lowest clear local minimum from 390 to 750 nm, and its place is only rough.", "The lowest plasmon is taken as the first energy at which ε₁ rises through zero with an ε₂ under 2, or under 5 if that zero is sharp. The strongest peak of energy loss can lie far higher. Over 8 eV ε₁ often grazes zero, so the plasmon can be many eV wide, and another zero could have counted. Its energy hasn't been tested against measurement."], "values": {"unscreened_plasma_energy_of_free_electrons_eV": 5.15, "least_unscreened_plasma_energy_over_polarisations_eV": 4.17, "polarisation_of_plasmon_and_onset": "across c", "lowest_plasmon_eV": 10.9, "interband_onset_eV": null, "reflectance_percent": {"450 nm": 53, "550 nm": 60, "633 nm": 62, "650 nm": 62}, "permittivity_at_633_nm": {"ε1": -2.2, "ε2": 31}, "dip_in_reflectance": {"wavelength_nm": 450, "reflectance_percent": 53}, "interband_ε2": {"0.5 eV": 112, "0.75 eV": 68, "1 eV": 45, "1.25 eV": 38, "1.5 eV": 35, "2 eV": 30, "3 eV": 26, "5 eV": 9.6}, "plasmonic_quality_−ε1/ε2_at_633_nm": 0.07, "colour_CIELAB": {"L*": 82, "a*": 0, "b*": 6, "C*": 6}, "sunlight_absorbed_by_an_opaque_piece_percent": 35, "daylight_through_a_10_nm_film_percent": 16, "width_of_hyperbolic_range_eV": 0.0, "absorption_of_a_small_sphere_in_water_um2_per_um3": {"400 to 700 nm": 10, "700 to 1350 nm": 3.7}, "mean_interband_ε2_from_800_to_2500_nm": 55}, "structure": {"cell": {"a": 4.209, "c": 11.919}, "sites": [["V", "2a", 0, 0, 0], ["V", "4e", 0, 0, 0.2461], ["V", "8g", 0, 0.5, 0.1265], ["Ir", "2b", 0, 0, 0.5]], "relaxed_in": "r²SCAN", "starting_structure": "a calculated one from the Alexandria database"}, "ground_state": {"method": "r²SCAN", "program": "dft", "energy_above_hull_meV_per_atom": 0, "magnetic_order": "none"}, "notes_on_the_results": {"notes": ["The free electrons' plasma energy is 5.15 eV (5.6 across c and 4.2 along c). The plasmon is given for light polarised across c, where the crystal conducts best. That polarisation's ε₁ first rises through zero at 2.48 eV, but with an ε₂ of 22 that is too damped to count as a plasmon. The lowest zero that is sharp, or has little loss, is the plasmon at 10.90 eV.", "Up to 8 eV, the mean ε₂ of the transitions between bands has a local peak of 29 at 3.4 eV. For light polarised across c, the ε₂ of the transitions between bands is already over 1 at 0.3 eV, the lowest energy that is looked at, so no onset is given. A clear window, in which it stays under 1 just above the plasmon, is looked for only where the plasmon lies under 5 eV.", "The absorption of a small sphere of it in water has no strong, clear peak between 0.5 and 5 eV, but rises to 44 μm² per μm³ by 5 eV. The sphere's plasmon needs ε₁ near −3.5 and a small ε₂.", "From 2.49 eV to 2.58 eV, ε₁ is negative for one polarisation and positive for another. But to count as hyperbolic it has to be larger in size than ε₂ in both, and no such range is 0.05 eV wide. Within that stretch it comes nearest at 2.54 eV, where ε is 0.88 + 22i across c and −0.87 + 22i along c."]}, "run_times": {"this_property": ["r²SCAN single point with independent-particle optics (8 atoms, 576 k-points, 74 empty bands): 3.3 min on 4 vCPUs (AMD EPYC)."]}}